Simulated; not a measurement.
{"formula": "Ba5Os3O15Cl", "space_group": "P6_3cm", "property": "piezoelectric response", "method": {"name": "r²SCAN, from the Berry phases and stresses of strained cells, the Born charges and the vibrations at Γ, at 0 K, with those charges from Berry phases, and with the electronic permittivity in HSE06, in its magnetic order", "program": "dft", "known_error": "In our tests of r²SCAN on three crystals like wurtzite, d₃₃ was 2 to 20% from the measured one, and a soft crystal's coefficients, or those whose electrons' and atoms' parts largely cancel, can be much further off; none of those tests was on a magnet."}, "notes": ["Perturbation theory here doesn't take r²SCAN with spin, so the electronic permittivity, on which k² and g rest in part, is HSE06's. In our tests HSE06's electronic permittivity was 5% below the measured one in MnO, and 7 to 25% below PBEsol+U's in four oxides.", "The coefficients are the independent ones of one domain, in Voigt's notation, with x along a and y in the plane of a and b. e is for a held strain, and d for a free crystal. Both change sign in the inverted crystal.", "The values leave out spin–orbit coupling.", "The remaining notes are on the crystal's structure and ground state.", "With spin–orbit coupling a gap in r²SCAN is usually too narrow, so it needn't be nearer the real one than the gap without.", "The magnetic orders were compared without spin–orbit coupling, which is strong on Os, and can change which is lowest.", "r²SCAN can choose the wrong magnetic order, or give one to a crystal that really has none."], "caution": "The crystal's structure or ground state is in some doubt; see the notes after the results.", "values": {"largest_longitudinal_e_C_per_m2": 0.23, "largest_longitudinal_d_pC_per_N": 4.2, "largest_shear_d_pC_per_N": 9.0, "size_of_hydrostatic_d_pC_per_N": 0.9, "largest_longitudinal_g_mV_m_per_N": 45.7, "largest_thickness_coupling_k2_percent": 0.7, "largest_shear_thickness_coupling_k2_percent": 1.8, "largest_clamped_film_e31f_C_per_m2": 0.17, "largest_harvesting_figure_GPa": 0.31, "e_C_per_m2": {"e15": -0.19, "e31": 0.05, "e33": -0.23}, "d_pC_per_N": {"d15": -9.0, "d31": 1.6, "d33": -4.0}, "elastic_constants_GPa": {"C11": 93.0, "C12": 39.9, "C13": 37.6, "C33": 86.5, "C44": 21.4}}, "structure": {"cell": {"a": 10.954, "c": 7.853}, "sites": [["Ba", "4b", "1/3", "2/3", 0], ["Ba", "6c", 0.2639, 0, 0.2337], ["Os", "6c", 0.3886, 0, 0.7866], ["Cl", "2a", 0, 0, 0.4538], ["O", "6c", 0.2947, 0, 0.6109], ["O", "12d", 0.13, 0.5527, 0.2555], ["O", "12d", 0.1312, 0.3889, 0.9332]], "relaxed_in": "r²SCAN", "starting_structure": "a calculated one from the Materials Project"}, "ground_state": {"method": "r²SCAN", "program": "dft", "energy_above_hull_meV_per_atom": 0, "magnetic_order": "ferromagnetic", "kind_of_order_is_decided_in_this_method": false}, "notes_on_the_results": {"notes": ["The longitudinal e is largest in size along c, at −0.23 C/m². Of that, +0.09 comes from the electrons with the atoms held, and −0.32 from the atoms' shifts, to which the vibration at 115 cm⁻¹ (74% Ba and 17% Os, by kinetic energy) gives −0.41.", "A plate's most nearly longitudinal thickness vibration has a coupling k² of up to 0.7%, with the plate's normal along c. Along it, the static permittivity with the cell held is 10.2, and the stiffness against stretching is 86 GPa. A shear thickness vibration's k² is up to 1.8%, with the normal along any direction normal to c. Its motion is along (x, y, z) = (0.00, 0.00, 1.00) if the normal lies along x, with an e of 0.19 C/m² in size and a stiffness at zero field of 21.4 GPa. The static permittivity along that normal is 10.7.", "In a film that its substrate holds in the plane, the transverse coefficient e₃₁,f, which is the charge on its faces for a stretch in the plane, is up to 0.17 C/m² in size, with the film's normal along any direction 39° from c. With that normal, e₃₁,f is +0.17 C/m² for a stretch along (x, y, z) = (0.78, 0.00, −0.63) if the normal lies between x and z, against +0.14 for one across that. Of the +0.17, +0.12 comes from the electrons with the atoms held, and +0.05 from the atoms' shifts, to which the vibration at 105 cm⁻¹ (48% Ba, 36% Cl and 10% Os, by kinetic energy) gives +0.08. The harvesting figure e₃₁,f²/ε is up to 0.31 GPa, with the normal along any direction 38° from c, where the film's relative permittivity is 10.5.", "In size, the largest longitudinal d is 4.2 pC/N, along any direction 31° from c. The largest voltage coefficient g of a plate with electrodes on its faces, which is d over the free crystal's permittivity, both along its normal, is 45.7 mV m/N, along any direction 29° from c. The largest shear coefficient of any cut is 9.0 pC/N in size, with the field along any direction normal to c, and the shear in a plane that contains the field. The hydrostatic coefficient, which is the polarisation that an equal pressure on all sides gives, is 0.9 pC/N in size. For a field along the polar axis, in whichever sense gives the larger result, the least of the three principal strain coefficients is −1.6 pC/N.", "For comparison, the crystal was relaxed again and calculated wholly in PBEsol, with a U of 2.5 eV on Os. Its volume there is 2.6% smaller. Its gap on the k-mesh is then 1.02 eV. That gives a largest longitudinal e of 0.18 C/m² and d of 4.6 pC/N. That relaxation, and any run in PBEsol with phonons or Berry phases, count in this record's times, but not in its values.", "The remaining notes are on the crystal's structure and ground state.", "The magnetic order is undecided, since the lowest states are too close to rank with confidence.", "The ground state's band edges weren't searched for again with spin–orbit coupling, so its gap with that may be too wide.", "Without a U, the gap in r²SCAN of a compound with moments on an open d shell can be several times too narrow."]}, "run_times": {"this_property": ["r²SCAN finite-difference Γ-point phonons with their ground state (48 atoms, 36 k-points, spin-polarised): 16 min on 16 vCPUs (AMD EPYC).", "r²SCAN single point with Berry-phase polarisation, 34 runs (48 atoms, spin-polarised): from 50 s (45 k-points) to 7.8 min (80 k-points) on 16 vCPUs, summing to 99 min.", "HSE06 single point (48 atoms, 12 k-points, spin-polarised): 2.2 min on 16 vCPUs (AMD EPYC).", "HSE06 DFPT permittivity and Born charges with their ground state (48 atoms, 12 k-points, further k-points of its own for the field's response, spin-polarised): 30 min on 32 vCPUs (Intel Xeon).", "PBEsol+U single point, 2 runs (48 atoms, 3×3×3 k-mesh, spin-polarised): 52 to 73 s each on 4 vCPUs (Intel Xeon).", "PBEsol+U single point (48 atoms, 80 k-points, spin-polarised): 55 s on 16 vCPUs (Intel Xeon).", "PBEsol+U search for the lowest filling of the orbitals (48 atoms, 2×2×2 k-mesh, spin-polarised, light settings): 48 s on 4 vCPUs (Intel Xeon).", "PBEsol+U relaxation (48 atoms, 3×3×3 k-mesh, spin-polarised, 7 steps): 93 s on 16 vCPUs (Intel Xeon).", "PBEsol+U single point with band energies, 2 runs (48 atoms, 80 k-points, spin-polarised): 57 s (bands at 24 k-points) and 86 s (bands at 17 k-points) on 16 vCPUs (Intel Xeon).", "PBEsol+U DFPT Γ-point phonons, permittivity and Born charges with their ground state (48 atoms, 36 k-points, further k-points of its own for the field's response, spin-polarised): 23 min on 16 vCPUs (Intel Xeon).", "PBEsol+U single point with Berry-phase polarisation, 5 runs (48 atoms, 45 k-points, spin-polarised): 38 to 69 s each on 16 vCPUs, summing to 4.8 min.", "Together these used 56 vCPU-hours."]}}